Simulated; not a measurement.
{"formula": "CsFe(HPO4)F2", "space_group": "C222_1", "property": "magnetic ground state among collinear orders", "method": {"name": "r²SCAN+U (U = 2.5 eV on Fe)", "program": "dft", "known_error": "On oxides and halides with a U in our tests, it told rightly whether a magnet has a net moment or is an antiferromagnet in 158 of 184, missed measured ordered moments by 0.3 μB on average, and gave an order to 10 of 11 that really have none. Its competing phases and elements may have used one too. Put on one zero, their energies agreed within 0.13 meV per atom in nine of ten, but about one magnetic run in fifty ended in another state."}, "notes": ["The moments are spins alone, and a site's is that within a sphere whose radius is about 0.4 of its atom's shortest bond.", "A label such as O1 counts that element's sites, in the structure's order.", "In our tests on oxides, the gap in r²SCAN with a U missed measured ones by 0.5 eV on average, and was about as often too wide as too narrow."], "caution": "Some of these results are doubtful; see the notes after them.", "structure": {"cell": {"a": 9.799, "b": 11.77, "c": 9.921}, "sites": [["Cs", "4a", 0.2307, 0, 0], ["Cs", "4b", 0, 0.2643, 0.25], ["Fe", "8c", 0.127, 0.3645, 0.8837], ["H", "8c", 0.1236, 0.0286, 0.6296], ["P", "8c", 0.1388, 0.2107, 0.6106], ["O", "8c", 0.044, 0.2976, 0.5456], ["O", "8c", 0.0662, 0.0923, 0.5948], ["O", "8c", 0.1646, 0.2353, 0.7597], ["O", "8c", 0.2255, 0.291, 0.0342], ["F", "4a", 0.5939, 0, 0], ["F", "4b", 0, 0.5592, 0.25], ["F", "8c", 0.2171, 0.0603, 0.3047]], "relaxed_in": "r²SCAN+U (U = 2.5 eV on Fe)", "starting_structure": "a calculated one from the Materials Cloud three-dimensional crystals database, as copied in the data set Massive Atomic Diversity"}, "values": {"magnetic_order": "antiferromagnetic", "kind_of_order_is_decided_in_this_method": true, "net_moment_μB_per_formula_unit": 0.0, "site_moments_μB": {"Fe": [4.05, -4.05], "O1": [0.07, -0.07], "O3": [0.07, -0.07], "O4": [0.08, -0.08], "F3": [0.09, -0.09]}, "list_of_orders": [{"order": "the ground state's order (spins opposed in all of the Fe–Fe pairs at 3.64 Å, all at 3.95 Å and none at 6.05 Å)", "energy_meV_per_magnetic_atom": -33}, {"order": "spins opposed in all of the Fe–Fe pairs at 3.64 Å, all at 3.95 Å and all at 6.05 Å", "energy_meV_per_magnetic_atom": -32}, {"order": "spins opposed in none of the Fe–Fe pairs at 3.64 Å, all at 3.95 Å and all at 6.05 Å", "energy_meV_per_magnetic_atom": -28}, {"order": "spins opposed in none of the Fe–Fe pairs at 3.64 Å, all at 3.95 Å and none at 6.05 Å", "energy_meV_per_magnetic_atom": -20}, {"order": "parallel spins", "energy_meV_per_magnetic_atom": 0}]}, "ground_state": {"method": "r²SCAN+U", "program": "dft", "energy_above_hull_meV_per_atom": 0}, "notes_on_the_results": {"notes": ["By their coarse meshes of k-points, the list's energies can be several meV off.", "Spins are opposed in all of the Fe–Fe pairs at 3.64 Å and in all at 3.94 Å. The spins form (120) layers 1.3 Å apart, two up and two down. The pairs that F bridges at over 140° are Fe–F–Fe at 3.94 Å (161°), all opposed.", "This is the lowest state found from ten collinear starts. The list's distances and energies, per Fe, are from rougher runs with fewer k-points, on the structure relaxed from parallel spins. With the two compared states relaxed and with the full k-points, this state lies 34 meV per Fe below parallel spins. The list leaves out further states, from −18.4 up."]}}